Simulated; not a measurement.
{"formula": "Ca4Mg3Zn", "space_group": "P4/mmm", "property": "plasma frequency and Fermi velocity", "method": {"name": "r²SCAN", "program": "The DFT code and BoltzTraP2 26.3.1", "known_error": "In our tests on 28 metals, its plasma frequencies missed the measured ones by 13% in the median and were mostly too high, most of all in the magnets Fe and FeSn, at 1.7 and 2.6 times the measured."}, "notes": ["BoltzTraP2 interpolated the bands from 1467 irreducible k-points. The sums over the Fermi surface are at 300 K, without spin–orbit coupling. The plasma frequency is Drude's, unscreened. All electrons are taken to have one mean free path λ, which isn't calculated. Correlations that make electrons heavier are left out."], "structure": {"cell": {"a": 3.817, "c": 16.18}, "sites": [["Ca", "2g", 0, 0, 0.1303], ["Ca", "2g", 0, 0, 0.3923], ["Mg", "1c", 0.5, 0.5, 0], ["Mg", "2h", 0.5, 0.5, 0.2601], ["Zn", "1d", 0.5, 0.5, 0.5]], "relaxed_in": "r²SCAN", "starting_structure": "a calculated one from the Alexandria database"}, "values": {"plasma_frequency_eV": 5.21, "rms_fermi_velocity_1e5_m_per_s": 6.44, "resistivity_times_mean_free_path_1e-16_ohm_m2": 12.7, "lowest_plasma_frequency_eV": 5.18, "highest_plasma_frequency_eV": 5.26, "resistivity_times_mean_free_path_along_best_axis_1e-16_ohm_m2": 12.6, "resistivity_times_mean_free_path_along_worst_axis_1e-16_ohm_m2": 12.9}, "ground_state": {"method": "r²SCAN", "program": "dft", "energy_above_hull_meV_per_atom": 26, "magnetic_order": "none"}, "notes_on_the_results": {"notes": ["The plasma frequency is 5.18 eV in the ab plane and 5.26 along c, with a root mean square of 5.21. On their own k-mesh, these sums have 0.74 states per eV and atom at the Fermi level.", "The resistivity times λ is 12.6 × 10⁻¹⁶ Ω m² in the ab plane and 12.9 along c, with a harmonic mean of 12.7."]}, "run_times": {"this_property": ["r²SCAN single point with band energies, 2 runs (8 atoms, 200 k-points): 16 s (bands at 44 k-points) and 28 s (bands at 98 k-points) on 4 vCPUs (AMD EPYC).", "r²SCAN single point with band energies, 7 runs (8 atoms, 200 k-points): from 15 s (bands at 588 k-points) to 38 s (bands at 1,467 k-points) on 16 vCPUs (AMD EPYC), summing to 2.6 min.", "BoltzTraP2, band interpolation and Boltzmann transport, 5 runs (8 atoms, 8 bands): from 7 s (44 irreducible k-points) to 17 s (1,467 irreducible k-points) on 4 vCPUs (AMD EPYC), summing to 50 s.", "Together these used 48 vCPU-minutes."]}}